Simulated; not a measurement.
{"formula": "Ca2CuAl2", "space_group": "Immm", "property": "plasma frequency and Fermi velocity", "method": {"name": "r²SCAN", "program": "The DFT code and BoltzTraP2 26.3.1", "known_error": "In our tests on 28 metals, its plasma frequencies missed the measured ones by 13% in the median and were mostly too high, most of all in the magnets Fe and FeSn, at 1.7 and 2.6 times the measured."}, "notes": ["BoltzTraP2 interpolated the bands from 795 irreducible k-points. The sums over the Fermi surface are at 300 K, without spin–orbit coupling. The plasma frequency is Drude's, unscreened. All electrons are taken to have one mean free path λ, which isn't calculated. Correlations that make electrons heavier are left out."], "values": {"plasma_frequency_eV": 4.0, "rms_fermi_velocity_1e5_m_per_s": 5.64, "resistivity_times_mean_free_path_1e-16_ohm_m2": 18.5, "lowest_plasma_frequency_eV": 2.77, "highest_plasma_frequency_eV": 4.55, "resistivity_times_mean_free_path_along_best_axis_1e-16_ohm_m2": 14.3, "resistivity_times_mean_free_path_along_worst_axis_1e-16_ohm_m2": 34.1}, "structure": {"cell": {"a": 4.379, "b": 5.371, "c": 9.775}, "sites": [["Ca", "4i", 0, 0, 0.3073], ["Cu", "2b", 0, 0.5, 0.5], ["Al", "4g", 0, 0.2434, 0]], "relaxed_in": "r²SCAN", "starting_structure": "a calculated one from the Alexandria database"}, "ground_state": {"method": "r²SCAN", "program": "dft", "energy_above_hull_meV_per_atom": 47, "magnetic_order": "none"}, "notes_on_the_results": {"notes": ["The plasma frequency is 4.55 eV along b, 4.43 along a and 2.77 along c, with a root mean square of 4.00. On their own k-mesh, these sums have 0.44 states per eV and atom at the Fermi level.", "The resistivity times λ is 14.3 × 10⁻¹⁶ Ω m² along b, 15.9 along a and 34.1 along c, with a harmonic mean of 18.5."]}, "run_times": {"this_property": ["r²SCAN single point with band energies, 4 runs (5 atoms, 432 k-points): from 16 s (bands at 132 k-points) to 24 s (bands at 308 k-points) on 4 vCPUs (AMD EPYC), summing to 82 s.", "r²SCAN single point with band energies (5 atoms, 432 k-points, bands at 795 k-points): 10 s on 16 vCPUs (AMD EPYC).", "BoltzTraP2, band interpolation and Boltzmann transport, 3 runs (5 atoms, 5 bands): from 5 s (132 irreducible k-points) to 8 s (795 irreducible k-points) on 4 vCPUs (Intel Xeon), summing to 19 s.", "Together these used 9.4 vCPU-minutes."]}}